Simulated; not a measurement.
{"formula": "Ti4Ta2Ge3C3", "space_group": "C2/c", "property": "relaxed structure and formation energy", "method": {"name": "r²SCAN", "program": "dft", "known_error": "On alloys and other crystals with few anions or none in our tests, it missed measured formation enthalpies by 0.05 eV per atom and volumes by 1.5% on average. Its competing phases and elements may have used any of our builds. Put on one zero, their energies agreed within 0.13 meV per atom in nine of ten, but about one magnetic run in fifty ended in another state."}, "notes": ["A learned potential took the relaxation's first steps, and DFT finished it. No distortion of lower symmetry was looked for, except any that an order of spins or orbitals brings, so the crystal may be unstable against one.", "The values with spin–orbit coupling rest on a further run, with no atom moved. All the others leave it out.", "The hull is built from a list of measured and predicted phases of these elements, in the same method. Most of those were relaxed by a learned potential and then loosely by DFT, which in a few left the potential's cell as it was.", "In our tests the cohesive energies of 22 transition metals missed by 0.4 eV per atom on average, and a compound carries its elements' errors in proportion.", "The states at the Fermi level are averaged over about 0.1 eV.", "A label such as Ti1 counts that element's sites, in the structure's order.", "The formation energy is relative to ω-Ti (lower in r²SCAN than its usual form), bcc Ta, diamond Ge and graphite.", "Our list of phases has no other structure of this formula, so none was compared."], "values": {"formation_energy_eV_per_atom": -0.792, "energy_above_hull_meV_per_atom": 0, "cohesive_energy_eV_per_atom": 6.55, "band_gap_eV": 0.0, "states_at_fermi_level_per_eV_per_atom": 0.38, "unenhanced_sommerfeld_coefficient_mJ_per_K2_per_mol_of_atoms": 0.9, "density_g_per_cm3": 8.27, "volume_Å3_per_atom": 13.52, "magnetic_order": "none", "formation_energy_with_spin_orbit_eV_per_atom": -0.791, "band_gap_with_spin_orbit_eV": 0.0, "states_at_fermi_level_with_spin_orbit_per_eV_per_atom": 0.39, "dimensions_of_bonding": 3, "is_polar": false, "nearest_neighbours_Å": {"Ti–C": 2.13, "Ta–C": 2.14, "Ti–Ge": 2.71}, "neighbours": {"Ti1 and Ti2": "3 C at 2.13 to 2.15 Å, 3 Ge at 2.71 to 2.72 Å, 5 Ti at 2.94 to 3.13 Å and 4 Ta at 2.97 to 3.13 Å", "Ta": "3 C (1 at 2.14 and 2 at 2.16 Å), 3 Ge (2 at 2.75 and 1 at 2.76 Å), 8 Ti (2 at 2.97, 4 at 3.10 and 2 at 3.13 Å) and 1 Ta at 3.00 Å", "Ge1 and Ge2": "4 Ti at 2.71 to 2.72 Å, 2 Ta at 2.75 to 2.76 Å and 4 Ge at 3.06 Å", "C1": "2 Ta at 2.14 Å and 4 Ti at 2.15 Å [CTa₂Ti₄ octahedron, angles 86 to 94°]", "C2": "4 Ti (2 at 2.13 and 2 at 2.15 Å) and 2 Ta at 2.16 Å [CTi₄Ta₂ octahedron, angles 87 to 93°]"}, "lowest_mixture_of_other_formulas": [{"formula": "Ti3TaGe2C2", "space_group": "P3m1", "share_of_atoms": 0.8, "formation_energy_eV_per_atom": -0.81, "structure_is_from": "OQMD"}, {"formula": "Ti2Ta4Ge3C3", "space_group": "C2/c", "share_of_atoms": 0.2, "formation_energy_eV_per_atom": -0.665, "structure_is_from": "OQMD"}], "energy_above_that_mixture_meV_per_atom": -12}, "structure": {"cell": {"a": 9.328, "b": 5.385, "c": 13.284, "beta": 103.54}, "sites": [["Ti", "8f", 0.1135, 0.0809, 0.0907], ["Ti", "8f", 0.2186, 0.0847, 0.4093], ["Ta", "8f", 0.0538, 0.4154, 0.9078], ["Ge", "4e", 0, 0.9275, 0.25], ["Ge", "8f", 0.172, 0.4112, 0.2497], ["C", "4c", 0.25, 0.25, 0], ["C", "8f", 0.0837, 0.2489, 0.5]], "relaxed_in": "r²SCAN", "before_relaxation": {"source": "a calculated one from the Open Quantum Materials Database", "space_group": "C2/c", "cell": {"a": 9.328, "b": 5.387, "c": 13.412, "beta": 103.44}, "sites": [["Ti", "8f", 0.1134, 0.0808, 0.0904], ["Ti", "8f", 0.2186, 0.0848, 0.4096], ["Ta", "8f", 0.0539, 0.4151, 0.9082], ["Ge", "4e", 0, 0.93, 0.25], ["Ge", "8f", 0.1725, 0.4099, 0.2498], ["C", "4c", 0.25, 0.25, 0], ["C", "8f", 0.0835, 0.2496, 0.5]]}}, "notes_on_the_results": {"notes": ["Through its 3 C, each Ti shares edges with 2 Ti and 1 Ta, and corners with 5 Ti (Ti–C–Ti 93 to 180°) and 4 Ta. Through its 3 C, Ta shares edges with 2 Ti and 1 Ta, and corners with 8 Ti and 1 Ta (Ta–C–Ta 180°). That count leaves out Ge.", "The relaxed crystal is itself among the listed phases, one from OQMD.", "No lower state came from starting with parallel or opposed spins."]}, "run_times": {"relaxation_and_ground_state": ["The learned potential PET-MAD, first guess at the structure, which DFT may not use (24 atoms): 12 s on 4 vCPUs (Intel Xeon).", "r²SCAN single point, 13 runs: from 11 s (24 atoms, 36 k-points, spin-polarised) to 37 s (48 atoms, 60 k-points, spin-polarised, light settings) on 16 vCPUs, summing to 5.0 min.", "r²SCAN relaxation, 2 runs (24 atoms, 5 steps): 22 s (144 k-points) and 35 s (300 k-points) on 16 vCPUs (AMD EPYC).", "r²SCAN single point with band energies (24 atoms, 144 k-points, bands at 219 k-points): 48 s on 16 vCPUs (AMD EPYC).", "r²SCAN single point with density of states (24 atoms, 64 k-points, 512-point k-mesh for the density of states): 25 s on 16 vCPUs (AMD EPYC).", "r²SCAN+SOC single point with density of states (24 atoms, 64 k-points, 512-point k-mesh for the density of states): 86 s on 16 vCPUs (AMD EPYC).", "Together these used 2.3 vCPU-hours."]}}